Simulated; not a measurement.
{"formula": "LaZrCo10", "space_group": "Pmmm", "property": "magnetocrystalline anisotropy and orbital moments", "method": {"name": "r²SCAN with spin–orbit coupling, in the projected form, by second variation, summed by tetrahedra, without the spins' canting", "program": "dft", "known_error": "On 20 ferromagnetic metals in our tests, given their measured structures and orders, it had the measured easy direction for 16 and the anisotropy constant within a factor of two for 10, but another order can reverse its sign. r²SCAN has no unique form for spins that can tilt. On 60 random magnets with small cells, in the DFT code but with smearing, older PAW data and coarser k-meshes, the spin–orbit part in its multicollinear form, which we trust less, differed from the projected form's by a median of 21%, and had the other sign for 6."}, "notes": ["The anisotropy field is 2K/M, the magnetic hardness is √(K/μ₀M²), and the bound on the energy product is for a coercivity as large as that field.", "The anisotropy is for 0 K, and includes the dipolar energy. We haven't tested the orbital moments against measurements.", "An element's sites are numbered as they come in the structure.", "The remaining notes are on the crystal's structure and ground state.", "r²SCAN puts the magnetic metals Cr, Fe and Co too low in energy beside many of their compounds, so one that has been made can seem unstable, most of all where that element is among its competing phases.", "r²SCAN can give a metal moments that are too large, or that the real one lacks, and can choose the wrong order."], "structure": {"cell": {"a": 3.932, "b": 4.849, "c": 8.684}, "sites": [["La", "1a", 0, 0, 0], ["Zr", "1g", 0, 0.5, 0.5], ["Co", "1d", 0.5, 0, 0.5], ["Co", "1f", 0.5, 0.5, 0], ["Co", "2q", 0, 0, 0.3492], ["Co", "2r", 0, 0.5, 0.189], ["Co", "4v", 0.5, 0.2569, 0.2635]], "relaxed_in": "r²SCAN", "starting_structure": "a calculated one from the Alexandria database"}, "values": {"anisotropy_constant_MJ_per_m3": 2.0, "anisotropy_energy_meV_per_magnetic_atom": 0.21, "easy_axis": "a", "hard_axis": "b", "direction_is_clear_of_the_k_point_error": true, "anisotropy_field_T": 4.8, "magnetic_hardness_parameter": 1.51, "bound_on_the_energy_product_kJ_per_m3": 219, "spin_magnetisation_T": 1.05, "orbital_moments_μB": {"spins along a": {"La": -0.025, "Zr": -0.028, "Co1": 0.087, "Co2": 0.111, "Co3": 0.099, "Co4": 0.098, "Co5": 0.089}, "spins along c": {"La": -0.018, "Zr": -0.032, "Co1": 0.086, "Co2": 0.115, "Co3": 0.077, "Co4": 0.085, "Co5": 0.075}}}, "ground_state": {"method": "r²SCAN", "program": "dft", "energy_above_hull_meV_per_atom": 68, "magnetic_order": "ferromagnetic"}, "notes_on_the_results": {"notes": ["Spin–orbit coupling is added to the collinear state by second variation. In r²SCAN the spin moments within atomic spheres are La −0.26, Zr −0.48, Co1 1.78, Co2 1.69, Co3 1.76, Co4 1.72, Co5 1.83 μB. The magnetic atoms are taken to be those of Co1, Co2, Co3, Co4 and Co5.", "The easiest direction is a. Spins along c cost 0.207 meV per magnetic atom more, and along b, the hardest, 0.250. The barrier between the first two is K = 2.00 MJ/m³, to within about 0.05 from the k-points and how they are summed.", "In meV per magnetic atom, the energy along c less that along a is made of +0.200 from spin–orbit coupling in second variation with smearing, −0.011 from removing the smearing and +0.018 from the dipolar fields between the atoms (without a sample's shape). Half the change in each element's spin–orbit energy is La +0.003, Zr +0.008, Co +0.185. That splits what two elements cause together equally between them, and would add up to the first part if second order were exact.", "Orbital moments are means over a site's atoms, projected on orthogonalised (Löwdin) atomic orbitals, in second variation, and positive where parallel to the atom's spin.", "The dipolar part is summed over the spin density of the run without spin–orbit coupling. It leaves out each atom's field on itself, taking an atom to be all the points that lie nearest to it. With touching spheres as the atoms, it would be +0.019 meV per magnetic atom, in place of +0.018.", "In its projected form, r²SCAN sees the spin density only along the direction that is being tested, so a tilt of the spins away from that direction has no exchange field. Symmetry lets the spins cant when they lie along some of these directions. The projected form leaves out the energy of that canting, which can exceed the whole anisotropy, and reverse its sign.", "The finest k-mesh has 2,048 points. The directions' energies are summed on it by tetrahedra, which have no smearing but converge more slowly with the k-mesh. The density, the spin and orbital moments and the elements' shares have a Gaussian smearing of 0.1 eV. The PAW data and the cutoff, of 561 eV, are the defaults of the DFT code."]}, "run_times": {"this_property": ["r²SCAN single point (12 atoms, 256 k-points, spin-polarised): 24 s on 8 vCPUs (Intel Xeon).", "NumPy and SciPy, dipolar sum over the spin density: 4 s on 8 vCPUs (Intel Xeon).", "r²SCAN single point with force-theorem magnetic anisotropy, continued from the converged state (12 atoms, 256 k-points, 2,048-point k-mesh for the non-self-consistent bands, spin-polarised): 4.4 min on 8 vCPUs (Intel Xeon).", "Together these used 39 vCPU-minutes."]}}